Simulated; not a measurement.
{"formula": "CsK2LaI6", "space_group": "R3", "property": "electric field gradients and quadrupole couplings", "method": {"name": "r²SCAN+rVV10", "program": "dft", "known_error": "In our tests on 74 crystals, 83 quadrupole couplings of various elements lay typically 10% from the measured ones, and within 25% four times in five, though small ones can be far off."}, "notes": ["The gradients are for atoms at rest. Vzz is the tensor's principal value of largest size. A coupling is the size of eQVzz/h, for the isotope's tabulated quadrupole moment Q (Stone, IAEA, INDC(NDS)-0833, 2021). A site's number counts its element's sites in the structure's order.", "Spin–orbit coupling is left out, which can move the gradients at and beside I. In our tests it moved some heavy elements' by next to nothing, and Bi's in Bi₂Se₃ by over half.", "The remaining notes are on the crystal's structure and ground state.", "The gap of a halide in r²SCAN+rVV10 is typically 25 to 35% too narrow, by our tests.", "With spin–orbit coupling a gap in r²SCAN+rVV10 is usually too narrow, so it needn't be nearer the real one than the gap without."], "structure": {"cell": {"a": 8.75, "c": 22.866}, "sites": [["Cs", "3a", 0, 0, 0], ["K", "3a", 0, 0, 0.2015], ["K", "3a", 0, 0, 0.7262], ["La", "3a", 0, 0, 0.5262], ["I", "9b", 0.0445, 0.3515, 0.1156], ["I", "9b", 0.0831, 0.7205, 0.2814]], "relaxed_in": "r²SCAN+rVV10", "starting_structure": "a calculated one from the Alexandria database"}, "values": {"sites": {"Cs": {"Vzz_1e21_V_per_m2": 3.85, "asymmetry": 0.0, "isotope": "133Cs", "quadrupole_coupling_size_MHz": 0.319, "highest_NQR_line_MHz": 0.068}, "K1": {"Vzz_1e21_V_per_m2": 0.3, "asymmetry": 0.0, "isotope": "39K", "quadrupole_coupling_size_MHz": 0.431, "highest_NQR_line_MHz": 0.216}, "K2": {"Vzz_1e21_V_per_m2": 0.27, "asymmetry": 0.0, "isotope": "39K", "quadrupole_coupling_size_MHz": 0.395, "highest_NQR_line_MHz": 0.197}, "La": {"Vzz_1e21_V_per_m2": -2.12, "asymmetry": 0.0, "isotope": "139La", "quadrupole_coupling_size_MHz": 10.6, "highest_NQR_line_MHz": 2.27}, "I1": {"Vzz_1e21_V_per_m2": 10.7, "asymmetry": 0.62, "Vzz_axis": "towards a neighbouring La", "isotope": "127I", "quadrupole_coupling_size_MHz": 178, "highest_NQR_line_MHz": 50.0}, "I2": {"Vzz_1e21_V_per_m2": 8.83, "asymmetry": 0.42, "Vzz_axis": "towards a neighbouring La", "isotope": "127I", "quadrupole_coupling_size_MHz": 147, "highest_NQR_line_MHz": 42.7}}}, "ground_state": {"method": "r²SCAN+rVV10", "program": "dft", "energy_above_hull_meV_per_atom": 66, "magnetic_order": "none"}, "notes_on_the_results": {"notes": ["By Löwdin's projections, I1's p orbital along the axis of Vzz holds 1.75 electrons, and the two across it 1.88 each on average; I2's p orbital along the axis of Vzz holds 1.75 electrons, and the two across it 1.86 each on average. These counts move charge from anions to cations, so they compare only between sites with like neighbours, and to about 0.03 electron. In our tests an imbalance of under 0.2 electron followed the gradient poorly."]}, "run_times": {"this_property": ["r²SCAN+rVV10 single point with electric field gradients (10 atoms, 98 k-points): 89 s on 4 vCPUs (Intel Xeon).", "r²SCAN+rVV10 single point (10 atoms, 98 k-points): 1.8 min on 4 vCPUs (Intel Xeon).", "Together these used 13 vCPU-minutes."]}}